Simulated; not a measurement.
{"material": "amorphous SiO₂/largely crystalline HfO₂ with an oxide layer of 75% Bi and 25% La", "family": "dipole layers between amorphous silica and largely crystalline hafnia", "design": {"dopant": "La", "codopant": "Bi", "share": 75}, "added_cations_1e14_per_cm2": {"Bi": 5.44, "La": 1.81}, "method": "Learned potentials made this structure. NEP89 quenched the two films, and PET-MAD relaxed them, and then, with every mass set to 25 u, melted the middle of the stack at 5000 K, held it at 3200 K for 4.5 ps, cooled it to 1400 K in 9 ps and then to 100 K, and relaxed it. r²SCAN at 500 eV (PAW, Γ point, dipole correction) then relaxed it for up to 12 steps, towards 0.12 eV/Å. Atoms tagged 0 stayed where the potentials put them, and those tagged 2 moved as one body. The undoped stacks' and crystalline oxides' values were calculated beforehand in the DFT code, with the same PAW files. A threshold shift is the vacuum step of a blank, which is the same stack with a layer of HfO₂, less this stack's.", "check_against_measurements": "This method missed its check: for six elements, differences between mean shifts were 0.32 V off, where 0.25 was allowed and predicting no change gives 0.44. That supports a large change's direction, and not its size. The other quantities are unchecked. No measured shift was compared for Bi.", "limits": "There is no silicon channel, gate metal or fixed charge, and the layer was put at the interface by hand. The potentials have no explicit long-range electrostatics. PET-MAD's energies favour large dipoles more than r²SCAN's do, so it probably exaggerates differences between layers. The slab's free faces can set its gap. The melt's height is fixed by an assumed volume for each oxide, which the added thickness mostly repeats.", "note": "This is one small glass. Its step scatters from glass to glass by 0.6 to 1.2 V, depending on the layer, so only the mean of many is a prediction. A state's shares are as the DFT code divides it among the atoms, and another division would give other shares.", "zero_of_the_shifts": "The blank only adds HfO₂ to HfO₂, which should shift nothing, yet its vacuum step lies 0.26 ± 0.05 V from that of the stack with no layer, for an unknown cause. So the zero of these shifts is unsure by about that much, and those from the blank were mostly more negative than the measured ones.", "threshold_shift_of_all_cells_V": {"mean": -0.705, "standard_error": 0.06, "cells": 126, "mean_from_the_stack_with_no_layer": -0.448}, "r2SCAN": {"vacuum_step_hafnia_less_silica_eV": -1.121, "slab_gap_eV": 3.968, "highest_filled_state_shares": {"O": 0.94, "Si": 0.0, "Hf": 0.05, "Bi": 0.0, "La": 0.0}, "lowest_empty_state_shares": {"O": 0.46, "Si": 0.02, "Hf": 0.03, "Bi": 0.49, "La": 0.0}, "threshold_shift_V": -0.248, "largest_force_left_eV_per_angstrom": 0.085, "dopants": {"Bi": {"effective_coordination_number": 3.65, "oxygen_bond_angstrom": 2.183, "share_of_its_oxygens_on_Si": 0.5, "share_of_its_oxygens_on_Hf": 0.5}, "La": {"effective_coordination_number": 6.04, "oxygen_bond_angstrom": 2.466, "share_of_its_oxygens_on_Si": 0.54, "share_of_its_oxygens_on_Hf": 0.46}}, "Si_O_Si_bridges": 40, "oxygens_on_one_Si": 16, "O_O_bonds": 0}, "structure_from_the_learned_potentials": {"cell_angstrom": [10.5, 10.5, 30.0], "elements": "O O Si O O O O Si Si O O Si O O O Si O O Si Si Si O O Si O O O Si O O Si Si O O O O O Si Si O O O Si Si O O Si O O Si O O O O O O O O O Si O Si Si O O O O Si Si O O Si Hf O O O Hf Hf O O O Hf O Hf O Hf Hf O O Hf Hf O O O O Hf O O O O Hf Hf O Hf Hf O O O O O O O O O Hf Hf Hf Hf O O O O O Hf O O Hf O O O O Hf O O O Hf Hf O O O Hf O O O O O Bi O O Bi O La O O O Bi Bi O O O Bi La Bi O", "tags": "10001011101011000110110111110011001110110101000100010101111001010000100011221212111121222222212221121212211211221112122212211111111212221122122111111111111111111111", "positions_angstrom": [[9.4, 2.159, 11.03], [0.514, 7.755, 8.215], [7.578, 5.099, 6.253], [5.448, 2.96, 7.607], [10.265, 10.16, 11.169], [6.96, 9.418, 6.036], [9.734, 5.507, 12.501], [8.853, 9.504, 11.755], [2.643, 0.545, 9.678], [1.35, 4.02, 5.669], [0.927, 0.227, 18.262], [0.034, 3.964, 6.653], [1.274, 1.41, 9.92], [3.138, 0.092, 11.158], [3.249, 5.728, 5.899], [6.077, 6.374, 8.507], [7.47, 6.648, 5.679], [9.861, 6.234, 9.971], [10.237, 0.992, 10.255], [3.808, 7.034, 6.663], [7.823, 2.48, 11.346], [8.481, 10.259, 13.099], [5.039, 7.69, 5.834], [10.118, 5.43, 14.08], [1.003, 7.327, 11.709], [7.883, 9.608, 10.45], [7.704, 2.592, 12.952], [5.859, 4.512, 10.749], [6.71, 7.757, 7.94], [0.316, 5.029, 7.845], [6.646, 10.495, 9.95], [6.135, 4.934, 16.33], [4.504, 6.445, 8.037], [2.979, 3.756, 7.74], [1.308, 0.322, 15.589], [0.952, 2.348, 13.892], [3.138, 5.846, 12.126], [4.164, 3.02, 8.564], [9.99, 6.764, 11.497], [1.226, 8.567, 17.033], [4.05, 3.232, 5.416], [1.968, 6.054, 9.668], [5.555, 2.891, 6.001], [0.532, 10.079, 16.798], [9.461, 0.794, 8.847], [3.743, 1.508, 8.973], [9.966, 0.881, 7.318], [5.327, 9.651, 10.284], [0.534, 10.145, 7.005], [2.902, 4.169, 6.149], [2.411, 9.718, 8.744], [7.323, 3.816, 10.576], [6.595, 4.036, 5.489], [6.22, 3.52, 15.484], [0.008, 2.388, 7.041], [1.26, 5.207, 14.16], [6.035, 6.017, 10.099], [5.493, 4.432, 12.338], [3.412, 8.017, 10.749], [0.559, 6.25, 8.856], [9.084, 4.483, 6.088], [4.168, 9.324, 11.362], [1.488, 8.949, 7.659], [4.633, 3.786, 9.926], [8.576, 0.774, 6.508], [6.12, 1.372, 5.826], [6.996, 5.216, 7.788], [7.029, 0.372, 6.762], [2.408, 6.816, 11.054], [2.605, 8.134, 6.773], [6.599, 0.377, 8.386], [6.583, 7.89, 6.316], [1.616, 2.246, 19.068], [2.848, 9.161, 20.926], [6.526, 5.508, 24.576], [1.607, 0.26, 22.77], [4.392, 3.713, 20.46], [2.718, 9.007, 23.052], [8.114, 0.065, 18.749], [9.384, 3.759, 22.571], [5.667, 5.33, 20.442], [2.09, 5.55, 19.042], [8.641, 7.125, 18.752], [9.38, 3.564, 20.475], [4.084, 2.01, 24.54], [1.799, 8.889, 19.252], [0.132, 0.257, 24.157], [4.137, 0.261, 22.576], [9.333, 2.01, 24.531], [2.721, 2.01, 23.06], [7.968, 5.508, 23.048], [9.331, 5.513, 24.527], [6.528, 9.003, 24.576], [6.114, 10.351, 16.975], [1.275, 2.008, 24.584], [5.383, 0.254, 24.161], [4.135, 3.757, 22.576], [0.82, 6.993, 19.67], [3.449, 10.362, 18.659], [6.854, 3.756, 22.769], [4.71, 7.306, 20.321], [5.382, 7.255, 24.154], [9.352, 4.172, 14.708], [5.382, 3.756, 24.162], [7.97, 2.007, 23.053], [1.323, 2.719, 17.108], [3.084, 5.456, 20.888], [1.605, 3.758, 22.77], [8.49, 5.529, 20.831], [3.969, 1.329, 16.003], [9.382, 7.257, 22.564], [6.854, 0.256, 22.766], [1.81, 5.674, 17.07], [5.445, 9.146, 20.563], [1.485, 6.959, 15.693], [0.13, 3.758, 24.159], [2.222, 2.15, 15.474], [2.718, 5.51, 23.054], [1.274, 5.51, 24.578], [9.386, 0.262, 22.569], [5.722, 4.429, 17.857], [4.132, 7.255, 22.57], [6.527, 2.004, 24.58], [4.361, 0.239, 20.469], [8.141, 1.995, 20.972], [0.028, 1.804, 20.214], [9.159, 0.231, 20.43], [5.381, 1.975, 19.944], [2.886, 1.957, 20.833], [5.329, 6.079, 15.579], [3.24, 7.358, 18.93], [0.129, 7.257, 24.151], [8.222, 8.965, 20.992], [1.601, 7.258, 22.759], [4.085, 9.006, 24.526], [7.968, 9.007, 23.046], [7.136, 5.662, 18.973], [9.488, 9.959, 16.361], [6.852, 7.257, 22.759], [1.276, 9.005, 24.576], [9.518, 7.458, 20.476], [9.334, 9.008, 24.521], [4.083, 5.51, 24.531], [0.611, 4.108, 19.477], [4.653, 9.042, 12.854], [8.66, 2.31, 16.539], [4.133, 9.866, 16.628], [3.136, 3.711, 18.911], [3.399, 3.378, 14.167], [9.499, 4.198, 16.868], [3.046, 7.541, 14.722], [9.333, 1.44, 14.406], [6.743, 1.367, 10.824], [10.077, 6.766, 15.004], [8.974, 7.901, 11.954], [4.662, 6.896, 13.593], [5.532, 2.712, 13.674], [8.219, 3.77, 18.874], [0.106, 9.277, 20.285], [7.644, 5.477, 16.789], [7.767, 8.926, 17.443], [6.73, 2.029, 17.832], [2.019, 3.859, 12.675], [6.011, 7.288, 18.783]]}, "structure_after_r2SCAN": {"cell_angstrom": [10.5, 10.5, 30.0], "elements": "O O Si O O O O Si Si O O Si O O O Si O O Si Si Si O O Si O O O Si O O Si Si O O O O O Si Si O O O Si Si O O Si O O Si O O O O O O O O O Si O Si Si O O O O Si Si O O Si Hf O O O Hf Hf O O O Hf O Hf O Hf Hf O O Hf Hf O O O O Hf O O O O Hf Hf O Hf Hf O O O O O O O O O Hf Hf Hf Hf O O O O O Hf O O Hf O O O O Hf O O O Hf Hf O O O Hf O O O O O Bi O O Bi O La O O O Bi Bi O O O Bi La Bi O", "tags": "10001011101011000110110111110011001110110101000100010101111001010000100011221212111121222222212221121212211211221112122212211111111212221122122111111111111111111111", "positions_angstrom": [[9.402, 2.113, 11.04], [0.514, 7.755, 8.215], [7.578, 5.099, 6.253], [5.448, 2.96, 7.607], [10.231, 10.087, 11.113], [6.96, 9.418, 6.036], [9.61, 5.379, 12.37], [8.809, 9.42, 11.662], [2.652, 0.537, 9.682], [1.35, 4.02, 5.669], [1.009, 0.03, 17.97], [0.034, 3.964, 6.653], [1.273, 1.39, 9.939], [3.148, 0.105, 11.168], [3.249, 5.728, 5.899], [6.077, 6.374, 8.507], [7.47, 6.648, 5.679], [9.832, 6.23, 9.921], [10.238, 0.956, 10.254], [3.808, 7.034, 6.663], [7.812, 2.426, 11.304], [8.367, 10.19, 12.967], [5.039, 7.69, 5.834], [10.039, 5.238, 13.926], [0.971, 7.189, 11.745], [7.86, 9.487, 10.344], [7.65, 2.534, 12.899], [5.872, 4.482, 10.723], [6.71, 7.757, 7.94], [0.316, 5.029, 7.845], [6.625, 10.421, 9.926], [5.999, 4.655, 16.163], [4.504, 6.445, 8.037], [2.979, 3.756, 7.74], [1.21, 0.146, 15.294], [0.957, 2.2, 13.631], [3.177, 5.764, 12.05], [4.164, 3.02, 8.564], [9.95, 6.68, 11.466], [1.214, 8.365, 16.753], [4.05, 3.232, 5.416], [1.962, 6.044, 9.657], [5.555, 2.891, 6.001], [0.528, 9.873, 16.54], [9.461, 0.794, 8.847], [3.743, 1.508, 8.973], [9.966, 0.881, 7.318], [5.29, 9.603, 10.265], [0.534, 10.145, 7.005], [2.902, 4.169, 6.149], [2.411, 9.718, 8.744], [7.312, 3.746, 10.503], [6.595, 4.036, 5.489], [6.111, 3.224, 15.351], [0.008, 2.388, 7.041], [1.19, 5.051, 13.943], [6.048, 5.996, 10.096], [5.515, 4.37, 12.306], [3.336, 8.025, 10.79], [0.559, 6.25, 8.856], [9.084, 4.483, 6.088], [4.149, 9.309, 11.384], [1.488, 8.949, 7.659], [4.619, 3.785, 9.92], [8.576, 0.774, 6.508], [6.12, 1.372, 5.826], [6.996, 5.216, 7.788], [7.029, 0.372, 6.762], [2.394, 6.771, 11.062], [2.605, 8.134, 6.773], [6.599, 0.377, 8.386], [6.583, 7.89, 6.316], [1.523, 2.014, 18.815], [2.734, 8.926, 20.658], [6.445, 5.232, 24.308], [1.526, -0.016, 22.502], [4.325, 3.45, 20.187], [2.637, 8.731, 22.784], [7.974, -0.2, 18.488], [9.303, 3.482, 22.304], [5.593, 5.071, 20.23], [2.013, 5.294, 18.797], [8.595, 6.848, 18.48], [9.283, 3.292, 20.218], [4.003, 1.734, 24.272], [1.765, 8.62, 18.963], [0.051, -0.02, 23.889], [4.056, -0.016, 22.308], [9.252, 1.733, 24.264], [2.64, 1.734, 22.793], [7.887, 5.231, 22.78], [9.25, 5.236, 24.26], [6.447, 8.727, 24.309], [6.133, 10.099, 16.535], [1.194, 1.732, 24.316], [5.302, -0.022, 23.893], [4.054, 3.481, 22.309], [0.776, 6.749, 19.45], [3.517, 9.978, 18.365], [6.773, 3.479, 22.501], [4.632, 7.03, 20.091], [5.3, 6.979, 23.887], [9.334, 3.948, 14.544], [5.301, 3.48, 23.894], [7.889, 1.731, 22.786], [1.242, 2.523, 16.842], [3.008, 5.182, 20.635], [1.524, 3.482, 22.503], [8.403, 5.273, 20.574], [3.906, 1.086, 15.768], [9.301, 6.98, 22.297], [6.773, -0.02, 22.499], [1.708, 5.45, 16.833], [5.355, 8.861, 20.406], [1.44, 6.727, 15.455], [0.048, 3.482, 23.892], [2.186, 1.949, 15.244], [2.637, 5.233, 22.786], [1.193, 5.234, 24.31], [9.305, -0.015, 22.302], [5.604, 4.166, 17.694], [4.051, 6.979, 22.302], [6.446, 1.728, 24.313], [4.292, -0.05, 20.205], [8.046, 1.725, 20.709], [-0.1, 1.536, 19.886], [9.041, -0.04, 20.158], [5.294, 1.701, 19.686], [2.791, 1.674, 20.547], [5.14, 5.748, 15.396], [3.184, 7.069, 18.68], [0.048, 6.981, 23.884], [8.15, 8.689, 20.73], [1.52, 6.982, 22.492], [4.003, 8.729, 24.259], [7.887, 8.73, 22.778], [7.057, 5.422, 18.759], [9.463, 9.744, 16.186], [6.771, 6.981, 22.491], [1.195, 8.728, 24.309], [9.455, 7.204, 20.201], [9.252, 8.732, 24.254], [4.002, 5.234, 24.264], [0.517, 3.867, 19.243], [4.645, 9.027, 12.863], [8.609, 2.102, 16.36], [4.134, 9.594, 16.287], [3.054, 3.463, 18.652], [3.369, 3.236, 14.006], [9.412, 4.006, 16.704], [3.011, 7.365, 14.532], [9.335, 1.309, 14.257], [6.758, 1.28, 10.809], [9.987, 6.559, 14.864], [8.964, 7.837, 11.929], [4.684, 6.758, 13.478], [5.473, 2.527, 13.492], [8.11, 3.516, 18.64], [-0.022, 9.036, 19.844], [7.505, 5.229, 16.57], [7.743, 8.676, 17.141], [6.642, 1.76, 17.575], [2.023, 3.72, 12.49], [5.946, 7.047, 18.573]]}, "run_times": ["melt and quench of 2 cells with the learned potential PET-MAD, 64 runs (164 atoms): 2,636 to 8,797 s each on 4 vCPUs (AMD EPYC, Intel Xeon).", "r²SCAN relaxation, 127 runs (164 atoms): 116 to 1,249 s each on 16 vCPUs (AMD EPYC, Intel Xeon).", "HSE06 single point, 4 runs (164 atoms): 659 to 1,110 s each on 16 vCPUs (Intel Xeon)."]}